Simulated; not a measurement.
{"formula": "Cs2NaGeAs2", "space_group": "Ibam", "property": "relaxed structure and formation energy", "method": {"name": "r²SCAN+rVV10", "program": "dft"}, "notes": ["A learned potential took the relaxation's first steps, and DFT finished it. No distortion of lower symmetry was looked for, except any that an order of spins or orbitals brings, so the crystal may be unstable against one.", "The hull is built from a list of measured and predicted phases of these elements, in the same method. Most of those were relaxed by a learned potential and then loosely by DFT, which in a few left the potential's cell as it was.", "The states at the Fermi level are averaged over about 0.1 eV.", "Our list of phases has no other structure of this formula, so none was compared."], "structure": {"cell": {"a": 6.914, "b": 16.106, "c": 6.759}, "sites": [["Cs", "8j", 0.2303, 0.1752, 0], ["Na", "4a", 0, 0, 0.25], ["Ge", "4b", 0.5, 0, 0.25], ["As", "8j", 0.2102, 0.413, 0]], "relaxed_in": "r²SCAN+rVV10", "before_relaxation": {"source": "a calculated one from the Alexandria database", "space_group": "Ibam", "cell": {"a": 7.091, "b": 16.631, "c": 6.854}, "sites": [["Cs", "8j", 0.238, 0.1716, 0], ["Na", "4a", 0, 0, 0.25], ["Ge", "4b", 0.5, 0, 0.25], ["As", "8j", 0.2098, 0.4146, 0]]}}, "values": {"formation_energy_eV_per_atom": -0.489, "energy_above_hull_meV_per_atom": 63, "cohesive_energy_eV_per_atom": 2.63, "band_gap_eV": 0.0, "states_at_fermi_level_per_eV_per_atom": 0.27, "unenhanced_sommerfeld_coefficient_mJ_per_K2_per_mol_of_atoms": 0.64, "density_g_per_cm3": 4.51, "volume_Å3_per_atom": 31.36, "magnetic_order": "none", "dimensions_of_bonding": 3, "is_polar": false, "nearest_neighbours_Å": {"Ge–As": 2.63, "Na–As": 2.97, "Cs–As": 3.61}, "neighbours": {"Cs": "5 As at 3.61 to 3.87 Å, 2 Na at 3.65 Å and 2 Ge at 3.78 Å [1 more As at 4.24 Å]", "Na": "4 As at 2.97 Å [NaAs₄ tetrahedron, angles 95 to 124°]", "Ge": "4 As at 2.63 Å [GeAs₄ tetrahedron, angles 100 to 116°]", "As": "2 Ge at 2.63 Å (80° apart), 2 Na at 2.97 Å and 5 Cs at 3.61 to 3.87 Å"}, "shortest_distances_of_other_pairs_Å": {"Na–Na": 3.38, "Ge–Ge": 3.38, "Na–Ge": 3.46}, "lowest_mixture_of_other_formulas": [{"formula": "Cs2GeAs2", "space_group": "Ibam", "share_of_atoms": 0.438, "formation_energy_eV_per_atom": -0.567, "structure_is_by_analogy": true}, {"formula": "Na8GeAs4", "space_group": "Fd-3m", "share_of_atoms": 0.271, "formation_energy_eV_per_atom": -0.536, "structure_is_by_analogy": true}, {"formula": "Cs5GeAs3", "space_group": "Pnma", "share_of_atoms": 0.225, "formation_energy_eV_per_atom": -0.603, "structure_is_from": "the Materials Project"}, {"formula": "CsGe", "space_group": "P-43n", "share_of_atoms": 0.067, "formation_energy_eV_per_atom": -0.342, "structure_is_from": "the Materials Project"}], "energy_above_that_mixture_meV_per_atom": 63}, "notes_on_the_results": {"notes": ["Through its 4 As, Na shares edges with 2 Na and 2 Ge, and corners with 4 Ge. Through its 4 As, Ge shares edges with 2 Na and 2 Ge, and corners with 4 Na. That count leaves out Cs.", "The formation energy is relative to bcc Cs, bcc Na, diamond Ge and grey As.", "No moments survive from a start with parallel spins.", "It has no gap, as the valence and conduction bands overlap, by at least 0.69 eV."], "on_the_method": {"known_error": "On compounds with a large volume per atom in our tests, it missed measured formation enthalpies by 0.06 eV per atom and volumes by 1.7% on average. Its competing phases and elements may have used any of our builds. Put on one zero, their energies agreed within 0.13 meV per atom in nine of ten, but about one magnetic run in fifty ended in another state."}}, "run_times": {"relaxation_and_ground_state": ["The learned potential PET-MAD, first guess at the structure, which DFT may not use (12 atoms): 8 s on 4 vCPUs (AMD EPYC).", "r²SCAN+rVV10 single point, 2 runs (12 atoms): 24 s (96 k-points, light settings) and 32 s (32 k-points, spin-polarised) on 4 vCPUs (Intel Xeon).", "r²SCAN+rVV10 single point, 2 runs (12 atoms): 10 s (243 k-points) and 13 s (96 k-points, spin-polarised, light settings) on 16 vCPUs (Intel Xeon).", "r²SCAN+rVV10 relaxation (12 atoms, 120 k-points, 5 steps): 12 s on 16 vCPUs (Intel Xeon).", "r²SCAN+rVV10 single point with band energies, 3 runs (12 atoms, 120 k-points): from 10 s (bands at 11 k-points) to 25 s (bands at 348 k-points) on 16 vCPUs (Intel Xeon), summing to 56 s.", "Together these used 29 vCPU-minutes."]}}